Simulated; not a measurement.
{"formula": "SnTe", "space_group": "Pnma", "property": "surface energy and band edges", "of": {"face": "(1 0 0)", "termination": "Sn, with Te at 0.27 Å beneath it as cut"}, "method": {"name": "r²SCAN+rVV10 on a slab, with HSE06 for the band edges that are marked so", "program": "dft", "known_error": "In our tests on ten faces, ionisation energies were on average 0.4 eV off in HSE06 and 0.8 in r²SCAN, and up to 1.1 and 1.7 too low (MgO), and seven faces' affinities 0.3 and 0.4 eV off on average, and up to 0.9 and 1.2; the surface energy is untested."}, "notes": ["Layers, chains or molecules can stay where the learned potential left them, with forces under the limit, so the outer atoms' moves are unsure.", "The cut breaks no bond between nearest neighbours.", "The slab is bare and stoichiometric. A learned potential (PET-OMat) chose its cut and starting positions, from which r²SCAN+rVV10 relaxed it, with its middle held. A reconstruction may have been missed.", "The values leave out spin–orbit coupling."], "caution": "The crystal's structure or ground state is in some doubt; see the notes after the results.", "structure": {"cell": {"a": 12.256, "b": 4.429, "c": 4.748}, "sites": [["Sn", "4c", 0.12, 0.25, 0.0922], ["Te", "4c", 0.358, 0.25, 0.0112]], "relaxed_in": "r²SCAN+rVV10", "starting_structure": "a calculated one from the Open Quantum Materials Database", "slab": {"atoms": 16, "thickness_A": 24.5, "surface_cell": {"a": 4.43, "b": 4.75, "gamma": 90.0}}}, "values": {"surface_energy_J_per_m2": 0.25, "cleavage_energy_meV_per_A2": 31.1, "ionisation_energy_eV": 4.31, "electron_affinity_eV": 4.03, "ionisation_energy_hse06_eV": 4.36, "electron_affinity_hse06_eV": 3.9, "gap_at_face_eV": 0.28, "tensile_surface_stress_averaged_over_directions_N_per_m": -0.1, "outer_atoms_move_out_from_slab_middle_A": {"Sn": -0.08}}, "measured": ["Measured on SnTe (cubic, Fm-3m): electron affinity 4.5 eV (298 K).", "Measured on SnTe (Fm-3m): electron affinity 4.2 eV (8e+20 carriers per cm³, from Al-Al2O3-SnTe junction, tunnelling)."], "ground_state": {"method": "r²SCAN+rVV10", "program": "dft", "energy_above_hull_meV_per_atom": 13, "magnetic_order": "none"}, "notes_on_the_results": {"notes": ["The remaining notes are on the crystal's structure and ground state.", "The crystal lies 13 meV per atom above another structure of this formula, a measured one (COD 4031692) in space group Fm-3m.", "In r²SCAN+rVV10, a gap as narrow as this crystal's is often half the real one, or less."]}, "run_times": {"this_property": ["The learned potential PET-OMat, first guess at the structure, which DFT may not use (8 atoms): 9 s on 4 vCPUs (AMD EPYC).", "The learned potential PET-OMat, screening and relaxations of candidate slabs, 3 runs (at most 128 atoms): from 38 s (1 face) to 1.8 min (12 faces) on 16 vCPUs, summing to 3.3 min.", "r²SCAN+rVV10 relaxation in a fixed cell, 6 runs (cell with vacuum): from 7 s (8 atoms, 25 k-points, 5 steps) to 57 s (40 atoms, 10 k-points, 5 steps) on 16 vCPUs, summing to 3.2 min.", "r²SCAN+rVV10 single point, 6 runs: from 9 s (8 atoms, 16 k-points, cell with vacuum) to 55 s (24 atoms, 8 k-points, cell with vacuum) on 4 vCPUs (AMD EPYC), summing to 1.9 min.", "r²SCAN+rVV10 single point, 6 runs (cell with vacuum): from 11 s (16 atoms, 42 k-points) to 55 s (40 atoms, 21 k-points) on 16 vCPUs, summing to 2.8 min.", "r²SCAN+rVV10 single point with band energies, 3 runs (cell with vacuum): from 17 s (16 atoms, 42 k-points, bands at 33 k-points) to 2.5 min (40 atoms, 21 k-points, bands at 21 k-points) on 16 vCPUs, summing to 3.8 min.", "r²SCAN+rVV10 single point with band energies (8 atoms, 72 k-points, bands at 1 k-point): 10 s on 4 vCPUs (AMD EPYC).", "HSE06 single point with band energies, 3 runs (8 atoms, 72 k-points): from 34 s (bands at 8 k-points) to 43 s (bands at 10 k-points) on 16 vCPUs (AMD EPYC), summing to 1.9 min.", "HSE06 single point, 3 runs (cell with vacuum): from 95 s (8 atoms, 16 k-points) to 27 min (24 atoms, 8 k-points) on 16 vCPUs, summing to 40 min.", "Together these used 15 vCPU-hours.", "These runs were for 3 cuts of its faces together."]}}